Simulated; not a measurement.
{"formula": "Sr2TmRuO6", "space_group": "P2_1/c", "property": "infrared spectrum", "method": {"name": "r²SCAN, from the harmonic vibrations at Γ and the Born charges, with those charges from Berry phases, and with the electronic permittivity in HSE06", "program": "our DFT code", "known_error": "In our tests of r²SCAN on 200 measured infrared and Raman lines of 41 crystals, half of the frequencies were within 1.6% and nine in ten within 7%, soft ones worst, but no intensity was compared with a measurement; none of those tests used our PAW files with 4f in the core or was on a magnet."}, "notes": ["In our tests HSE06's electronic permittivity was 5% below the measured one in MnO, and 7 to 25% below PBEsol+U's in four oxides.", "By symmetry, the optical modes are 12Ag + 12Bg, seen in Raman spectra alone; and 17Au + 16Bu, seen in infrared spectra alone.", "Only a few kinds of bond are examined in naming a mode's motion, so it may also stretch others.", "The lines are at their harmonic, transverse frequencies. Stability away from Γ wasn't calculated. Intensities are areas, averaged over directions and for a mole of the formula as it's written. A relative one has the largest as 100, and is null where symmetry forbids the line. Brackets give the direction of the field that is absorbed. Only the main shares of the kinetic energy are given.", "The remaining notes are on the crystal's structure and ground state.", "Tm is calculated as trivalent, with its 4f electrons held in the core, so their moment and levels are left out. Its PAW file is pslibrary's, regenerated with an added f projector that was set by agreement with VASP.", "Tm's empty 4f level may really lie below the conduction band, and narrow the gap.", "r²SCAN can choose the wrong magnetic order, or give one to a crystal that really has none."], "caution": "Some of these results are doubtful; see the notes after them.", "structure": {"cell": {"a": 5.738, "b": 5.754, "c": 9.916, "beta": 125.09}, "sites": [["Sr", "4e", 0.2568, 0.0283, 0.7508], ["Tm", "2a", 0, 0, 0], ["Ru", "2d", 0.5, 0, 0.5], ["O", "4e", 0.1979, 0.0135, 0.2642], ["O", "4e", 0.2677, 0.7055, 0.0346], ["O", "4e", 0.3321, 0.2313, 0.0355]], "relaxed_in": "r²SCAN", "starting_structure": "a calculated one from the Materials Project"}, "values": {"infrared_active_lines": 33, "strongest_line_cm-1": 538, "its_intensity_km_per_mol": 2170, "total_intensity_km_per_mol": 12190, "highest_polar_longitudinal_frequency_cm-1": 740, "lines": [{"frequency_cm-1": 85, "symmetry": "Au (∥ b)", "relative_intensity": 0, "raman_active": false, "kinetic_energy": "Sr 48%, Tm 33%"}, {"frequency_cm-1": 89, "symmetry": "Ag", "relative_intensity": null, "raman_active": true, "kinetic_energy": "Sr 77%, O 23%"}, {"frequency_cm-1": 90, "symmetry": "Bu (⊥ b)", "relative_intensity": 0, "raman_active": false, "kinetic_energy": "Tm 48%, Sr 42%"}, {"frequency_cm-1": 103, "symmetry": "Au (∥ b)", "relative_intensity": 0, "raman_active": false, "kinetic_energy": "Sr 76%, Tm 21%"}, {"frequency_cm-1": 109, "symmetry": "Bg", "relative_intensity": null, "raman_active": true, "kinetic_energy": "Sr 91%"}, {"frequency_cm-1": 112, "symmetry": "Ag", "relative_intensity": null, "raman_active": true, "kinetic_energy": "Sr 53%, O 47%"}, {"frequency_cm-1": 118, "symmetry": "Bu (⊥ b)", "relative_intensity": 1, "raman_active": false, "kinetic_energy": "Sr 43%, Ru 30%"}, {"frequency_cm-1": 122, "symmetry": "Au (∥ b)", "relative_intensity": 3, "raman_active": false, "kinetic_energy": "Sr 53%, Ru 22%"}, {"frequency_cm-1": 124, "symmetry": "Au (∥ b)", "relative_intensity": 0, "raman_active": false, "kinetic_energy": "Tm 75%, Ru 18%"}, {"frequency_cm-1": 127, "symmetry": "Bg", "relative_intensity": null, "raman_active": true, "kinetic_energy": "O 63%, Sr 37%"}, {"frequency_cm-1": 131, "symmetry": "Ag", "relative_intensity": null, "raman_active": true, "kinetic_energy": "Sr 97%"}, {"frequency_cm-1": 132, "symmetry": "Bg", "relative_intensity": null, "raman_active": true, "kinetic_energy": "O 78%, Sr 22%"}, {"frequency_cm-1": 132, "symmetry": "Bu (⊥ b)", "relative_intensity": 7, "raman_active": false, "kinetic_energy": "Sr 64%, Tm 19%"}, {"frequency_cm-1": 139, "symmetry": "Au (∥ b)", "relative_intensity": 5, "raman_active": false, "kinetic_energy": "Sr 62%, Tm 18%"}, {"frequency_cm-1": 143, "symmetry": "Bg", "relative_intensity": null, "raman_active": true, "kinetic_energy": "Sr 64%, O 36%"}, {"frequency_cm-1": 145, "symmetry": "Bu (⊥ b)", "relative_intensity": 4, "raman_active": false, "kinetic_energy": "Sr 63%, Tm 23%"}, {"frequency_cm-1": 158, "symmetry": "Bg", "relative_intensity": null, "raman_active": true, "kinetic_energy": "Sr 75%, O 25%"}, {"frequency_cm-1": 165, "symmetry": "Ag", "relative_intensity": null, "raman_active": true, "kinetic_energy": "Sr 65%, O 35%"}, {"frequency_cm-1": 190, "symmetry": "Au (∥ b)", "relative_intensity": 23, "raman_active": false, "kinetic_energy": "Tm 36%, O 36%, Ru 26%"}, {"frequency_cm-1": 196, "symmetry": "Bu (⊥ b)", "relative_intensity": 22, "raman_active": false, "kinetic_energy": "Tm 50%, O 34%"}, {"frequency_cm-1": 199, "symmetry": "Bu (⊥ b)", "relative_intensity": 37, "raman_active": false, "kinetic_energy": "Tm 45%, O 36%, Ru 17%"}, {"frequency_cm-1": 203, "symmetry": "Bu (⊥ b)", "relative_intensity": 14, "raman_active": false, "kinetic_energy": "O 37%, Tm 29%, Ru 25%"}, {"frequency_cm-1": 205, "symmetry": "Au (∥ b)", "relative_intensity": 11, "raman_active": false, "kinetic_energy": "Ru 35%, O 33%, Tm 31%"}, {"frequency_cm-1": 214, "symmetry": "Au (∥ b)", "relative_intensity": 2, "raman_active": false, "kinetic_energy": "O 39%, Tm 27%, Ru 18%"}, {"frequency_cm-1": 222, "symmetry": "Ag", "relative_intensity": null, "raman_active": true, "kinetic_energy": "O 96%"}, {"frequency_cm-1": 236, "symmetry": "Ag", "relative_intensity": null, "raman_active": true, "kinetic_energy": "O 96%"}, {"frequency_cm-1": 266, "symmetry": "Au (∥ b)", "relative_intensity": 0, "raman_active": false, "kinetic_energy": "O 93%"}, {"frequency_cm-1": 269, "symmetry": "Bg", "relative_intensity": null, "raman_active": true, "kinetic_energy": "O 92%"}, {"frequency_cm-1": 271, "symmetry": "Au (∥ b)", "relative_intensity": 0, "raman_active": false, "kinetic_energy": "O 89%"}, {"frequency_cm-1": 277, "symmetry": "Bu (⊥ b)", "relative_intensity": 1, "raman_active": false, "kinetic_energy": "O 92%"}, {"frequency_cm-1": 291, "symmetry": "Bu (⊥ b)", "relative_intensity": 0, "raman_active": false, "kinetic_energy": "O 90%"}, {"frequency_cm-1": 309, "symmetry": "Au (∥ b)", "relative_intensity": 4, "raman_active": false, "kinetic_energy": "O 91%"}, {"frequency_cm-1": 326, "symmetry": "Ag", "relative_intensity": null, "raman_active": true, "kinetic_energy": "O 99%"}, {"frequency_cm-1": 332, "symmetry": "Bu (⊥ b)", "relative_intensity": 0, "raman_active": false, "kinetic_energy": "O 91%"}, {"frequency_cm-1": 349, "symmetry": "Au (∥ b)", "relative_intensity": 37, "raman_active": false, "kinetic_energy": "Ru 52%, O 45%"}, {"frequency_cm-1": 352, "symmetry": "Bg", "relative_intensity": null, "raman_active": true, "kinetic_energy": "O 99%"}, {"frequency_cm-1": 359, "symmetry": "Bu (⊥ b)", "relative_intensity": 40, "raman_active": false, "kinetic_energy": "O 50%, Ru 47%"}, {"frequency_cm-1": 366, "symmetry": "Bu (⊥ b)", "relative_intensity": 51, "raman_active": false, "kinetic_energy": "O 55%, Ru 43%"}, {"frequency_cm-1": 381, "symmetry": "Bu (⊥ b)", "relative_intensity": 3, "raman_active": false, "kinetic_energy": "O 65%, Ru 30%"}, {"frequency_cm-1": 387, "symmetry": "Bg", "relative_intensity": null, "raman_active": true, "kinetic_energy": "O 99%"}, {"frequency_cm-1": 396, "symmetry": "Au (∥ b)", "relative_intensity": 1, "raman_active": false, "kinetic_energy": "O 69%, Ru 27%"}, {"frequency_cm-1": 396, "symmetry": "Ag", "relative_intensity": null, "raman_active": true, "kinetic_energy": "O 100%"}, {"frequency_cm-1": 404, "symmetry": "Ag", "relative_intensity": null, "raman_active": true, "kinetic_energy": "O 100%"}, {"frequency_cm-1": 429, "symmetry": "Bg", "relative_intensity": null, "raman_active": true, "kinetic_energy": "O 100%"}, {"frequency_cm-1": 431, "symmetry": "Au (∥ b)", "relative_intensity": 0, "raman_active": false, "kinetic_energy": "O 84%"}, {"frequency_cm-1": 534, "symmetry": "Bu (⊥ b)", "relative_intensity": 6, "raman_active": false, "kinetic_energy": "O 91%", "motion": "stretches Ru–O"}, {"frequency_cm-1": 538, "symmetry": "Au (∥ b)", "relative_intensity": 100, "raman_active": false, "kinetic_energy": "O 93%", "motion": "stretches Ru–O"}, {"frequency_cm-1": 546, "symmetry": "Au (∥ b)", "relative_intensity": 1, "raman_active": false, "kinetic_energy": "O 91%", "motion": "stretches Ru–O"}, {"frequency_cm-1": 547, "symmetry": "Bu (⊥ b)", "relative_intensity": 95, "raman_active": false, "kinetic_energy": "O 93%", "motion": "stretches Ru–O"}, {"frequency_cm-1": 552, "symmetry": "Bu (⊥ b)", "relative_intensity": 89, "raman_active": false, "kinetic_energy": "O 94%", "motion": "stretches Ru–O"}, {"frequency_cm-1": 562, "symmetry": "Au (∥ b)", "relative_intensity": 0, "raman_active": false, "kinetic_energy": "O 85%, Ru 15%", "motion": "stretches Ru–O"}, {"frequency_cm-1": 577, "symmetry": "Bg", "relative_intensity": null, "raman_active": true, "kinetic_energy": "O 100%", "motion": "stretches Ru–O"}, {"frequency_cm-1": 580, "symmetry": "Ag", "relative_intensity": null, "raman_active": true, "kinetic_energy": "O 100%", "motion": "stretches Ru–O"}, {"frequency_cm-1": 585, "symmetry": "Ag", "relative_intensity": null, "raman_active": true, "kinetic_energy": "O 100%", "motion": "stretches Ru–O"}, {"frequency_cm-1": 707, "symmetry": "Bg", "relative_intensity": null, "raman_active": true, "kinetic_energy": "O 99%", "motion": "stretches Ru–O"}, {"frequency_cm-1": 747, "symmetry": "Bg", "relative_intensity": null, "raman_active": true, "kinetic_energy": "O 100%", "motion": "stretches Ru–O"}, {"frequency_cm-1": 775, "symmetry": "Ag", "relative_intensity": null, "raman_active": true, "kinetic_energy": "O 100%", "motion": "stretches Ru–O"}]}, "ground_state": {"method": "r²SCAN", "program": "our DFT code", "energy_above_hull_meV_per_atom": 0, "magnetic_order_without_4f_moments": "antiferromagnetic"}, "notes_on_the_results": {"notes": ["The second strongest line, at 547 cm⁻¹, is 95% as strong as the strongest, so a small error could make them change places.", "The Born charges, as means over directions and each element's atoms, are 2.49 for Sr, 5.23 for Tm, 6.04 for Ru and −2.71 for O. A line's dipole needn't follow from the mean Born charges, since their principal values run from −4.72 to −1.62 for O.", "The remaining notes are on the crystal's structure and ground state.", "Without a U, the gap in r²SCAN of a compound with moments on an open d shell can be several times too narrow.", "The ground state leaves out spin–orbit coupling, which is strong on Ru, and can change or remove the moments, and with them the order and any gap."]}, "run_times": {"this_property": ["Our DFT code, r²SCAN finite-difference Γ-point phonons with their ground state (20 atoms, 96 k-points, spin-polarised): 38 min on 16 vCPUs (AMD EPYC).", "Our DFT code, r²SCAN single point with Berry-phase polarisation, 31 runs (20 atoms, 245 k-points, spin-polarised): 28 to 82 s each on 16 vCPUs, summing to 29 min.", "Our DFT code, HSE06 single point (20 atoms, 36 k-points, spin-polarised): 8.2 min on 16 vCPUs (AMD EPYC).", "Our DFT code, HSE06 DFPT permittivity and Born charges with their ground state (20 atoms, 36 k-points, spin-polarised): 44 min on 32 vCPUs (AMD EPYC).", "Together these used 43 vCPU-hours."]}}